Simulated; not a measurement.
{"formula": "Zr3O", "space_group": "R32", "property": "orbital make-up of the electronic states", "method": {"name": "r²SCAN, with Löwdin's projections of the states", "program": "our DFT code", "known_error": "In our tests on 61 crystals, our DFT code and VASP agreed within 0.05 eV on a centre and 1 point on a share nine times in ten, but another choice of orbitals often changes a share by 10 to 60% of itself, and typically moves a centre by 0.1 eV, or by 0.3 for an early metal's d and 0.7 for a metal's p."}, "notes": ["Our DFT code projects the states on free atoms' orbitals, made orthogonal by Löwdin's method, and our own script averages over energy, so counts and shares are approximate.", "A shell's centre is the mean energy of the middle 80% of its filled states, over all its element's atoms, and its marks are the means around their 10% and 90% points. Its count includes its share of the bonds, so a formally empty shell has one too.", "What a shell has below the lowest energy that is counted, as in the 2s bands of N, O and F, is left out, so its count can be short.", "Energies are from the Fermi level, and states are counted down to −12 eV. A shell may have gaps between its marks, so its centre is a mean and needn't be a level. Weight in a distant band can pull a mark far out, and the centre too.", "Densities of states are of both spins, and are converged to about 5%, except beside narrow peaks and in dips. Those at the Fermi level are averaged over about 0.1 eV, so beside a steep edge they take in its tail.", "The rest of the states lies in shells that aren't named, such as most elements' outer s, or in no orbital, as between the atoms. Most metals' empty p shells aren't projected on, so their neighbours' counts and shares take in part of that weight."], "structure": {"cell": {"a": 5.654, "c": 31.167}, "sites": [["Zr", "9d", 0.3402, 0, 0], ["Zr", "9e", 0.3426, 0, 0.5], ["Zr", "18f", 0.0011, 0.6592, 0.0836], ["O", "6c", 0, 0, 0.2085], ["O", "6c", 0, 0, 0.3748]], "relaxed_in": "r²SCAN", "starting_structure": "a calculated one from the Materials Project"}, "values": {"filled_shells": {"Zr 4d": {"electrons_per_atom": 2.9, "centre_eV": -1.64, "lower_mark_eV": -5.4, "upper_mark_eV": -0.4}, "O 2p": {"electrons_per_atom": 4.8, "centre_eV": -7.04, "lower_mark_eV": -7.6, "upper_mark_eV": -5.9}}, "states_at_the_fermi_level_per_eV_per_atom": 0.37, "mean_states_per_eV_per_atom_in_ranges_from_the_fermi_level": {"−1.5 to 0 eV": 0.84, "−0.3 to 0 eV": 0.47, "0 to 0.3 eV": 0.58, "0 to 1.5 eV": 0.71}, "shares_at_the_fermi_level_percent": {"Zr 4d": 90, "O 2p": 1, "the rest": 9}, "states_at_the_fermi_level_per_eV_per_atom_of_its_element": {"Zr 4d": 0.44, "O 2p": 0.02}}, "ground_state": {"method": "r²SCAN", "program": "our DFT code", "energy_above_hull_meV_per_atom": 0, "magnetic_order": "none"}, "notes_on_the_results": {"notes": ["Within 1.5 eV of the Fermi level the density of states, per eV and atom and averaged over about 0.1 eV, is highest (1.07) at −0.95 eV. It stays above half of that from −2.53 to −0.23 eV. Within 1.5 eV of the Fermi level it is lowest (0.37) at the Fermi level."]}, "run_times": {"this_property": ["Our DFT code, r²SCAN single point with density of states (16 atoms, 8×8×8 k-mesh, 14×14×14 k-mesh for the density of states): 1.8 min on 16 vCPUs (AMD EPYC)."]}}